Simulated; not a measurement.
{"material": "amorphous Ga₀.₇Nb₀.₃O₁.₈ on monolayer MoS₂", "family": "amorphous insulators on monolayer channels", "design": {"channel": "MoS2", "host": "Ga", "guest": "Nb", "share": 0.3, "nitrogen": 0}, "what": "one periodic stack of amorphous Ga₀.₇Nb₀.₃O₁.₈ and monolayer MoS₂, with two interfaces", "formula": "Ga31Mo12Nb13H8O83S24", "method": "A stack is periodic, with one perfect trigonal prismatic sheet of 12 formula units between the two faces of a film of the insulator. The film was melted and quenched alone by the learned potential PET-MAD, with every mass set to 25 u, and four hydrogens on each face, which extra anions balance (two H₂O in an oxide). Restraints kept it within 21 Å, the anions apart, and each hydrogen on an anion near its face. That potential, with D3's dispersion, laid the sheet on the film and set the stack's height. Then r²SCAN+rVV10 relaxed its atoms for up to about eight steps at Γ, and r²SCAN at one other k-point lined up the sheet and the film's middle by the potentials at their atoms. The insulator's edges are medians over 6 cells of the glass alone, which PET-MAD quenched and r²SCAN relaxed. They are from PBE0 with 1/ε∞ of exact exchange, in one snapshot of PET-MAD's zero-point and 300 K vibrations. The sheet is cut from the 2H crystal, as r²SCAN+rVV10 relaxes that. Its edges are the free sheet's in HSE06, each moved as spin–orbit coupling moves r²SCAN's. The code is our DFT code, but for the crystal, the spin–orbit shifts and the glass's ε∞, which are VASP's.", "check_against_measurements": {"summary": "This method failed its check, against 20 barriers for holes by photoemission on MoS₂ and WS₂ of one or more layers. A change of insulator was 1.31 eV off (root mean square), where 0.5 was allowed and predicting no change gives 1.28. The values were 1.0 eV off, and the worst, one each of TiO₂ and ZnO, 2.5 eV. Three changes of channel on silica were 0.95 eV off, against 0.57. Six conduction edges by internal photoemission were from 0.4 eV too low to 1.4 eV too high. These figures are from before hydrogen was tethered to the anions in the melt. The channel's gap, which the barrier for electrons subtracts, is unchecked, as are the density, the permittivity and the bonds.", "properties": {}}, "caveats": ["The barriers rest on the dipoles of the film's faces, which the potential and the assumed amount of hydrogen set, and the standard errors leave that out. The potential feels no long-range field, and nothing keeps a film unpolarised. So a stack's barriers are for the film's middle, between faces whose own can differ by 2 eV. An insulator that is grown on a sheet may meet it quite differently, and its screening of the sheet's gap isn't included.", "A stack has a gap if r²SCAN gives it over 0.3 eV at its one k-point. The others are averaged in, and the mean is unsound if they are the majority.", "By our own rule, a cell is partly crystallised if its cations' strongest Bragg peak is over half a perfect crystal's. Glassy ones have 0.15 to 0.4 of it, and some lie between.", "The hybrid's gaps of these glasses can miss those of real films by about 2 eV either way. Silica's is 9.9 eV against a measured 8.9 (Afanas'ev and Stesmans, 2000).", "The quick quench leaves defects in some films, such as molecules of water, or silicon with under four anions."], "this_stack": {"electron_barrier_ev": 1.262, "hole_barrier_ev": 2.552, "r2scan_gap_at_one_k_point_ev": 2.115}, "mean_of_all_stacks": {"electron_barrier_ev": 1.098, "hole_barrier_ev": 2.716, "percent_with_a_gap": 100.0}, "partly_crystallised": false, "strongest_bragg_peak_of_the_cations": 0.169, "closest_pair_across_without_hydrogen": {"atoms": "S–O", "angstrom": 2.82}, "hydrogens_on_no_anion": 0, "oxygens_with_two_or_more_hydrogens": 0, "quench_ps": 15.3, "structure_from_learned_potential": {"lattice_angstrom": [[11.0, 0.0, 0.0], [-5.5, 9.526, 0.0], [0.0, 0.0, 25.615]], "sites_fractional": [["Mo", 0.1726, 0.6693, 0.0659], ["S", 0.8381, 0.3351, 0.0054], ["S", 0.8402, 0.3353, 0.127], ["Mo", 0.3405, 0.0016, 0.0669], ["S", 0.0055, 0.669, 0.0058], ["S", 0.0067, 0.6689, 0.1274], ["Mo", 0.1731, 0.1679, 0.0669], ["S", 0.8394, 0.8346, 0.0064], ["S", 0.8401, 0.8356, 0.1277], ["Mo", 0.34, 0.5024, 0.0667], ["S", 0.0068, 0.167, 0.0056], ["S", 0.0058, 0.1694, 0.127], ["Mo", 0.5068, 0.8355, 0.0669], ["S", 0.1738, 0.5023, 0.0051], ["S", 0.1692, 0.5006, 0.1253], ["Mo", 0.5081, 0.3351, 0.068], ["S", 0.1739, 0.0017, 0.0064], ["S", 0.1742, 0.0025, 0.1273], ["Mo", 0.6732, 0.6685, 0.0672], ["S", 0.3425, 0.3352, 0.0075], ["S", 0.339, 0.3356, 0.1279], ["Mo", 0.839, 0.0013, 0.0667], ["S", 0.5071, 0.669, 0.0063], ["S", 0.5061, 0.669, 0.1277], ["Mo", 0.673, 0.1679, 0.0667], ["S", 0.341, 0.8362, 0.0058], ["S", 0.3393, 0.8345, 0.1275], ["Mo", 0.8399, 0.5022, 0.0667], ["S", 0.5066, 0.1689, 0.0065], ["S", 0.5071, 0.1671, 0.1279], ["Mo", 0.0064, 0.8351, 0.0669], ["S", 0.6728, 0.5019, 0.0066], ["S", 0.6752, 0.503, 0.1281], ["Mo", 0.0047, 0.3341, 0.0653], ["S", 0.6727, 0.0015, 0.0061], ["S", 0.6729, 0.0021, 0.1275], ["Nb", 0.1975, 0.3635, 0.6741], ["Nb", 0.59, 0.9999, 0.5837], ["O", 0.0112, 0.1027, 0.5779], ["Ga", 0.3179, 0.7009, 0.6889], ["O", 0.579, 0.5312, 0.6398], ["O", 0.1182, 0.9473, 0.2504], ["O", 0.3903, 0.6822, 0.3756], ["Nb", 0.063, 0.8194, 0.6668], ["O", 0.885, 0.9672, 0.7993], ["Ga", 0.2007, 0.4855, 0.5424], ["O", 0.3605, 0.8939, 0.5327], ["Ga", 0.2297, 0.2359, 0.557], ["Nb", 0.5389, 0.6707, 0.5922], ["Ga", 0.95, 0.1306, 0.5043], ["O", 0.2009, 0.2137, 0.8024], ["Ga", 0.7499, 0.5692, 0.6075], ["O", 0.2446, 0.0175, 0.4415], ["O", 0.744, 0.7233, 0.5799], ["O", 0.1786, 0.9655, 0.7942], ["O", 0.2868, 0.3242, 0.6194], ["O", 0.1483, 0.8192, 0.3527], ["O", 0.8954, 0.3491, 0.6071], ["O", 0.55, 0.2476, 0.3602], ["Ga", 0.5915, 0.997, 0.4045], ["Ga", 0.086, 0.776, 0.2826], ["O", 0.9192, 0.6167, 0.6342], ["O", 0.709, 0.0271, 0.3463], ["O", 0.6037, 0.3938, 0.7415], ["O", 0.1682, 0.4678, 0.6172], ["O", 0.2701, 0.5515, 0.2275], ["O", 0.2835, 0.8026, 0.2765], ["Ga", 0.9097, 0.1836, 0.6152], ["O", 0.0964, 0.7572, 0.4687], ["O", 0.2491, 0.3468, 0.9049], ["O", 0.6126, 0.8793, 0.4477], ["Nb", 0.2245, 0.9274, 0.5198], ["O", 0.4524, 0.9604, 0.6323], ["O", 0.6146, 0.4048, 0.4462], ["Ga", 0.7982, 0.6646, 0.3572], ["Ga", 0.9623, 0.9464, 0.2821], ["O", 0.7543, 0.3797, 0.2796], ["O", 0.5919, 0.1621, 0.5514], ["O", 0.0756, 0.8513, 0.5692], ["O", 0.9019, 0.7618, 0.2985], ["Ga", 0.9247, 0.8963, 0.5766], ["Ga", 0.5047, 0.2665, 0.5692], ["O", 0.4171, 0.9473, 0.3775], ["Ga", 0.0867, 0.8573, 0.4126], ["O", 0.9922, 0.081, 0.3295], ["Ga", 0.5027, 0.6095, 0.3425], ["O", 0.3976, 0.8518, 0.7337], ["O", 0.6641, 0.9475, 0.872], ["O", 0.3947, 0.5692, 0.5456], ["O", 0.8433, 0.524, 0.3743], ["O", 0.233, 0.9949, 0.6861], ["O", 0.0968, 0.5787, 0.5494], ["Nb", 0.2405, 0.4923, 0.4022], ["O", 0.2697, 0.1321, 0.338], ["O", 0.7311, 0.0403, 0.6302], ["O", 0.8643, 0.4147, 0.4799], ["O", 0.2544, 0.5236, 0.716], ["O", 0.8875, 0.0725, 0.4355], ["O", 0.9915, 0.7549, 0.7304], ["O", 0.2113, 0.2412, 0.2554], ["O", 0.9521, 0.1917, 0.8709], ["O", 0.317, 0.2974, 0.7161], ["O", 0.9169, 0.7069, 0.8351], ["Nb", 0.7309, 0.3494, 0.4185], ["Ga", 0.0362, 0.5764, 0.4835], ["O", 0.6392, 0.1606, 0.4383], ["O", 0.6972, 0.4214, 0.563], ["O", 0.3259, 0.4407, 0.3266], ["Ga", 0.4947, 0.3781, 0.6843], ["O", 0.9045, 0.8074, 0.4091], ["Nb", 0.9594, 0.449, 0.3128], ["Nb", 0.7043, 0.2982, 0.7517], ["Ga", 0.9756, 0.633, 0.785], ["O", 0.4251, 0.9256, 0.8493], ["Ga", 0.7867, 0.3144, 0.5463], ["O", 0.6676, 0.2031, 0.6923], ["Ga", 0.1769, 0.2394, 0.3305], ["O", 0.4624, 0.1963, 0.2533], ["O", 0.8049, 0.9408, 0.2513], ["O", 0.9447, 0.8844, 0.6485], ["O", 0.0706, 0.0096, 0.8833], ["Ga", 0.328, 0.4364, 0.2518], ["Ga", 0.2775, 0.1159, 0.2628], ["O", 0.0137, 0.595, 0.2638], ["O", 0.1084, 0.3002, 0.386], ["O", 0.7209, 0.1672, 0.7987], ["O", 0.2939, 0.1077, 0.5508], ["Ga", 0.2657, 0.1236, 0.7497], ["Nb", 0.8006, 0.0635, 0.8305], ["Nb", 0.756, 0.8386, 0.4488], ["O", 0.6874, 0.7643, 0.3687], ["Nb", 0.316, 0.8905, 0.7907], ["O", 0.4309, 0.1067, 0.754], ["Ga", 0.4477, 0.079, 0.6812], ["O", 0.86, 0.3035, 0.3724], ["O", 0.8169, 0.1571, 0.5379], ["Ga", 0.9014, 0.1574, 0.3725], ["Nb", 0.5849, 0.3508, 0.2956], ["Ga", 0.0358, 0.5387, 0.6194], ["O", 0.1687, 0.711, 0.7975], ["O", 0.891, 0.926, 0.5062], ["O", 0.6549, 0.6626, 0.4766], ["O", 0.1744, 0.533, 0.463], ["O", 0.0106, 0.3381, 0.2834], ["O", 0.3896, 0.4754, 0.4285], ["O", 0.0115, 0.2311, 0.6788], ["O", 0.4622, 0.7089, 0.6475], ["Ga", 0.2903, 0.7654, 0.3478], ["Ga", 0.3739, 0.0906, 0.3839], ["Ga", 0.1208, 0.1983, 0.869], ["O", 0.4293, 0.3554, 0.5303], ["O", 0.591, 0.8412, 0.5558], ["O", 0.4773, 0.2358, 0.6409], ["Ga", 0.9914, 0.8894, 0.8214], ["O", 0.5379, 0.714, 0.2811], ["Ga", 0.6736, 0.8732, 0.3089], ["O", 0.1321, 0.5623, 0.3568], ["O", 0.1369, 0.3016, 0.5136], ["O", 0.6137, 0.5202, 0.3346], ["O", 0.1677, 0.7025, 0.6575], ["O", 0.8858, 0.4539, 0.7594], ["Ga", 0.5132, 0.4767, 0.4769], ["O", 0.5086, 0.4593, 0.241], ["H", 0.7632, 0.8735, 0.2233], ["H", 0.1687, 0.4993, 0.2299], ["H", 0.568, 0.5607, 0.245], ["H", 0.2898, 0.7333, 0.2544], ["H", 0.0128, 0.9728, 0.914], ["H", 0.2457, 0.3097, 0.7904], ["H", 0.5155, 0.9306, 0.8611], ["H", 0.3416, 0.3635, 0.8985]]}, "structure_after_r2scan": {"lattice_angstrom": [[11.0, 0.0, 0.0], [-5.5, 9.526, 0.0], [0.0, 0.0, 25.615]], "sites_fractional": [["Mo", 0.2006, 0.6677, 0.0653], ["S", 0.8657, 0.3343, 0.0043], ["S", 0.8688, 0.3343, 0.1266], ["Mo", 0.3685, 0.001, 0.0662], ["S", 0.0337, 0.6683, 0.0049], ["S", 0.0353, 0.6678, 0.1272], ["Mo", 0.2009, 0.1677, 0.066], ["S", 0.8676, 0.8339, 0.0055], ["S", 0.8674, 0.8343, 0.1275], ["Mo", 0.3671, 0.5007, 0.0656], ["S", 0.0335, 0.1651, 0.0046], ["S", 0.0339, 0.1685, 0.1266], ["Mo", 0.5341, 0.834, 0.066], ["S", 0.2012, 0.5016, 0.0039], ["S", 0.1972, 0.4982, 0.1244], ["Mo", 0.535, 0.3342, 0.0672], ["S", 0.2016, 0.0008, 0.0053], ["S", 0.2026, 0.0023, 0.1271], ["Mo", 0.7003, 0.667, 0.0665], ["S", 0.3701, 0.3341, 0.0059], ["S", 0.3662, 0.3342, 0.1273], ["Mo", 0.8671, 0.0007, 0.0662], ["S", 0.5346, 0.6675, 0.005], ["S", 0.5329, 0.6669, 0.1272], ["Mo", 0.701, 0.1675, 0.066], ["S", 0.3684, 0.835, 0.0048], ["S", 0.3669, 0.8331, 0.127], ["Mo", 0.8679, 0.5013, 0.0661], ["S", 0.5345, 0.1683, 0.0054], ["S", 0.5351, 0.1668, 0.1275], ["Mo", 0.0348, 0.8345, 0.0665], ["S", 0.7002, 0.5004, 0.0057], ["S", 0.7023, 0.5014, 0.1278], ["Mo", 0.033, 0.3332, 0.0642], ["S", 0.7009, 0.0009, 0.0051], ["S", 0.7005, 0.0007, 0.1271], ["Nb", 0.1873, 0.3595, 0.6732], ["Nb", 0.5684, 0.9914, 0.5857], ["O", 0.0177, 0.1097, 0.5768], ["Ga", 0.3129, 0.7006, 0.6885], ["O", 0.5716, 0.5279, 0.6379], ["O", 0.1131, 0.9535, 0.2501], ["O", 0.3836, 0.6894, 0.3754], ["Nb", 0.0545, 0.8137, 0.6684], ["O", 0.8692, 0.9662, 0.7999], ["Ga", 0.1967, 0.4853, 0.5407], ["O", 0.3629, 0.8994, 0.5347], ["Ga", 0.2299, 0.2391, 0.5575], ["Nb", 0.5334, 0.6694, 0.5909], ["Ga", 0.9584, 0.1383, 0.5017], ["O", 0.1909, 0.2134, 0.8074], ["Ga", 0.7442, 0.5712, 0.6067], ["O", 0.2427, 0.0229, 0.4408], ["O", 0.7412, 0.7298, 0.5819], ["O", 0.1601, 0.9606, 0.7952], ["O", 0.2916, 0.3317, 0.6196], ["O", 0.145, 0.8227, 0.3522], ["O", 0.8825, 0.3528, 0.6104], ["O", 0.5469, 0.2514, 0.3595], ["Ga", 0.5875, 0.0015, 0.405], ["Ga", 0.0831, 0.7819, 0.2821], ["O", 0.9166, 0.6218, 0.6309], ["O", 0.7022, 0.0245, 0.3468], ["O", 0.5805, 0.3841, 0.7385], ["O", 0.1565, 0.4581, 0.6143], ["O", 0.2701, 0.5654, 0.2303], ["O", 0.2804, 0.8085, 0.2755], ["Ga", 0.9056, 0.1899, 0.6113], ["O", 0.1032, 0.7618, 0.4667], ["O", 0.226, 0.3336, 0.9108], ["O", 0.6101, 0.8846, 0.4482], ["Nb", 0.2254, 0.9308, 0.5184], ["O", 0.4375, 0.9469, 0.6373], ["O", 0.6132, 0.4144, 0.4446], ["Ga", 0.7965, 0.6665, 0.358], ["Ga", 0.9556, 0.9486, 0.2815], ["O", 0.7503, 0.3808, 0.2782], ["O", 0.5923, 0.161, 0.5527], ["O", 0.0735, 0.8548, 0.5651], ["O", 0.8997, 0.7665, 0.2998], ["Ga", 0.9261, 0.9023, 0.5763], ["Ga", 0.5015, 0.266, 0.5677], ["O", 0.415, 0.9548, 0.3768], ["Ga", 0.0848, 0.8613, 0.4123], ["O", 0.9882, 0.0864, 0.3277], ["Ga", 0.4974, 0.6033, 0.3504], ["O", 0.3825, 0.8419, 0.7372], ["O", 0.6431, 0.9375, 0.8729], ["O", 0.3908, 0.5708, 0.5426], ["O", 0.843, 0.5258, 0.3733], ["O", 0.2255, 0.9843, 0.6893], ["O", 0.0926, 0.5794, 0.5489], ["Nb", 0.2323, 0.4971, 0.4005], ["O", 0.2664, 0.1386, 0.3367], ["O", 0.7249, 0.0475, 0.6253], ["O", 0.8588, 0.4218, 0.4797], ["O", 0.2429, 0.5197, 0.714], ["O", 0.8866, 0.0739, 0.4343], ["O", 0.9718, 0.7446, 0.7302], ["O", 0.2119, 0.2528, 0.2543], ["O", 0.9308, 0.1839, 0.8736], ["O", 0.2981, 0.2861, 0.7155], ["O", 0.8949, 0.7025, 0.8349], ["Nb", 0.7279, 0.3548, 0.4184], ["Ga", 0.0325, 0.5803, 0.4833], ["O", 0.6357, 0.1657, 0.4386], ["O", 0.6914, 0.422, 0.5626], ["O", 0.3188, 0.4431, 0.3269], ["Ga", 0.4748, 0.3696, 0.68], ["O", 0.9008, 0.8052, 0.4114], ["Nb", 0.9513, 0.4495, 0.3115], ["Nb", 0.6767, 0.2859, 0.7533], ["Ga", 0.951, 0.624, 0.7858], ["O", 0.3979, 0.9132, 0.8518], ["Ga", 0.7851, 0.3189, 0.5467], ["O", 0.6461, 0.1892, 0.6945], ["Ga", 0.1724, 0.245, 0.3292], ["O", 0.4574, 0.1999, 0.2528], ["O", 0.7924, 0.9342, 0.253], ["O", 0.949, 0.8911, 0.6475], ["O", 0.0499, 0.0001, 0.8849], ["Ga", 0.3301, 0.4506, 0.2531], ["Ga", 0.2724, 0.1235, 0.2609], ["O", 0.0112, 0.5999, 0.2646], ["O", 0.1047, 0.3033, 0.3862], ["O", 0.6977, 0.1581, 0.801], ["O", 0.2948, 0.1109, 0.5493], ["Ga", 0.2551, 0.1242, 0.7547], ["Nb", 0.7795, 0.0568, 0.8324], ["Nb", 0.7526, 0.8419, 0.4499], ["O", 0.6843, 0.7647, 0.3715], ["Nb", 0.2951, 0.8813, 0.7917], ["O", 0.4169, 0.1027, 0.7573], ["Ga", 0.4332, 0.074, 0.683], ["O", 0.8554, 0.3045, 0.3719], ["O", 0.8418, 0.1838, 0.5361], ["Ga", 0.8959, 0.1585, 0.3715], ["Nb", 0.5814, 0.354, 0.2946], ["Ga", 0.0301, 0.5376, 0.6186], ["O", 0.1447, 0.7042, 0.7979], ["O", 0.8883, 0.9317, 0.5066], ["O", 0.653, 0.6682, 0.4799], ["O", 0.1677, 0.5319, 0.4627], ["O", 0.0024, 0.3385, 0.2824], ["O", 0.4049, 0.4987, 0.4213], ["O", 0.0015, 0.228, 0.6762], ["O", 0.4531, 0.7032, 0.6463], ["Ga", 0.2892, 0.7735, 0.3468], ["Ga", 0.371, 0.0974, 0.3826], ["Ga", 0.0986, 0.1893, 0.8732], ["O", 0.4281, 0.3577, 0.5284], ["O", 0.5827, 0.8409, 0.5563], ["O", 0.464, 0.2265, 0.639], ["Ga", 0.9725, 0.8856, 0.8219], ["O", 0.5306, 0.7021, 0.2857], ["Ga", 0.6624, 0.8662, 0.3111], ["O", 0.1285, 0.5623, 0.3562], ["O", 0.1455, 0.3058, 0.5102], ["O", 0.6132, 0.5211, 0.3353], ["O", 0.1596, 0.6978, 0.6578], ["O", 0.8571, 0.4436, 0.7622], ["Ga", 0.5082, 0.4834, 0.4759], ["O", 0.5085, 0.4673, 0.2423], ["H", 0.7508, 0.867, 0.2247], ["H", 0.1689, 0.5094, 0.2266], ["H", 0.5659, 0.5676, 0.2508], ["H", 0.2857, 0.7375, 0.2538], ["H", 0.9941, 0.9595, 0.916], ["H", 0.2312, 0.3101, 0.7964], ["H", 0.4898, 0.9198, 0.862], ["H", 0.3205, 0.3553, 0.9034]]}, "definitions": "The barrier for holes is the channel's valence edge less the insulator's, and that for electrons is the insulator's conduction edge less the channel's. By our own rule, the glass's valence edge passes over one filled level for every 20 anions, which in oxides usually puts it 0.2 to 0.7 eV under the highest, and with nitrogen can put it further. Its conduction edge passes over up to as many empty levels that are spread over fewer than ten atoms.", "run_times": ["r²SCAN and HSE06 on the channel in our DFT code, 2 runs (3 to 12 atoms): 8 to 30 s each on 16 vCPUs (AMD EPYC, Intel Xeon).", "melt, quench and vibrations of the glass with PET-MAD, 6 runs (112 atoms): 2,828 to 3,188 s each on 4 vCPUs (AMD EPYC).", "r²SCAN relaxation of the glass in our DFT code, 6 runs (112 atoms): 239 to 652 s each on 16 vCPUs (AMD EPYC).", "levels of the glass in our DFT code, once with HSE06 and twice with dielectric-dependent PBE0, 6 runs (112 atoms): 345 to 724 s each on 16 vCPUs (AMD EPYC, Intel Xeon).", "melt and quench of the film with PET-MAD, 16 runs (135 atoms): 1,476 to 3,249 s each on 4 vCPUs (AMD EPYC, Intel Xeon).", "relaxation of the sheet on the film with PET-MAD and D3, 16 runs (171 atoms): 397 to 659 s each on 4 vCPUs (AMD EPYC, Intel Xeon).", "r²SCAN+rVV10 relaxation of the stack in our DFT code, 16 runs (171 atoms): 58 to 159 s each on 16 vCPUs (AMD EPYC, Intel Xeon)."]}